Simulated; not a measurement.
{"formula": "DyBi2O4I", "space_group": "P4/mmm", "property": "orbital make-up of the electronic states", "method": {"name": "r²SCAN, with Löwdin's projections of the states", "program": "our DFT code", "known_error": "In our tests on 61 crystals, our DFT code and VASP agreed within 0.05 eV on a centre and 1 point on a share nine times in ten, but another choice of orbitals often changes a share by 10 to 60% of itself, and typically moves a centre by 0.1 eV, or by 0.3 for an early metal's d and 0.7 for a metal's p."}, "notes": ["Our DFT code projects the states on free atoms' orbitals, made orthogonal by Löwdin's method, and our own script averages over energy, so counts and shares are approximate.", "A shell's centre is the mean energy of the middle 80% of its filled states, over all its element's atoms, and its marks are the means around their 10% and 90% points. Its count includes its share of the bonds, so a formally empty shell has one too.", "What a shell has below the lowest energy that is counted, as in the 2s bands of N, O and F, is left out, so its count can be short.", "Energies are from the valence-band top, and states are counted down to −12 eV, or −17 for Bi 6s. A shell may have gaps between its marks, so its centre is a mean and needn't be a level. Weight in a distant band can pull a mark far out, and the centre too.", "The shares of the highest filled and the lowest empty state are means over any states that are degenerate with them. Those within 0.3 eV can differ, since a flatter band nearby can outweigh that state.", "The rest of the states lies in shells that aren't named, such as most elements' outer s, or in no orbital, as between the atoms. Most metals' empty p shells aren't projected on, so their neighbours' counts and shares take in part of that weight.", "The d shell of Dy is wide enough to take in part of the neighbours' states, so its weight in the filled states can be too high.", "These states are calculated without spin–orbit coupling, which would split Bi 6p and I 5p.", "The remaining notes are on the crystal's structure and ground state.", "Dy is calculated as trivalent, with its 4f electrons held in the core, so their moment and levels are left out. Its PAW file is pslibrary's, regenerated with an added f projector that was set by agreement with VASP.", "The gap in r²SCAN is typically 20 to 30% too narrow, by our tests.", "With spin–orbit coupling a gap in r²SCAN is usually too narrow, so it needn't be nearer the real one than the gap without.", "The ground state's values with spin–orbit coupling are our DFT code's without it, plus the changes that VASP finds in r²SCAN, since our DFT code can't add it with our PAW files that hold 4f electrons in the core."], "caution": "The crystal's structure or ground state is in some doubt; see the notes after the results.", "values": {"filled_shells": {"Dy 5d": {"electrons_per_atom": 1.1, "centre_eV": -3.36, "lower_mark_eV": -5.3, "upper_mark_eV": -1.6}, "Bi 6s": {"electrons_per_atom": 1.7, "centre_eV": -8.68, "lower_mark_eV": -10.4, "upper_mark_eV": -1.6}, "Bi 6p": {"electrons_per_atom": 1.5, "centre_eV": -3.76, "lower_mark_eV": -5.1, "upper_mark_eV": -1.7}, "O 2p": {"electrons_per_atom": 5.0, "centre_eV": -2.75, "lower_mark_eV": -5.2, "upper_mark_eV": -1.2}, "I 5p": {"electrons_per_atom": 5.5, "centre_eV": -1.5, "lower_mark_eV": -3.5, "upper_mark_eV": -0.4}}, "shares_within_0.3_eV_of_the_valence_band_top_percent": {"I 5p": 78, "O 2p": 15, "Bi 6s": 4, "Bi 6p": 1, "the rest": 1}, "shares_within_0.3_eV_of_the_conduction_band_bottom_percent": {"Bi 6p": 75, "I 5p": 3, "O 2p": 3, "Dy 5d": 2, "Bi 6s": 2, "the rest": 16}, "shares_of_the_highest_filled_state_percent": {"I 5p": 99, "the rest": 1}, "shares_of_the_lowest_empty_state_percent": {"Bi 6p": 78, "Dy 5d": 2, "Bi 6s": 2, "O 2p": 1, "the rest": 17}}, "structure": {"cell": {"a": 3.907, "c": 9.677}, "sites": [["Dy", "1a", 0, 0, 0], ["Bi", "2h", 0.5, 0.5, 0.2543], ["O", "4i", 0, 0.5, 0.1414], ["I", "1b", 0, 0, 0.5]], "relaxed_in": "r²SCAN", "starting_structure": "a measured one from the Crystallography Open Database"}, "ground_state": {"method": "r²SCAN", "program": "our DFT code", "energy_above_hull_meV_per_atom": 0, "magnetic_order_without_4f_moments": "none"}, "notes_on_the_results": {"notes": ["The remaining notes are on the crystal's structure and ground state.", "The ground state's band edges weren't searched for again with spin–orbit coupling, so its gap with that may be too wide."]}, "run_times": {"this_property": ["Our DFT code, r²SCAN single point with density of states (8 atoms, 147 k-points, 1,176-point k-mesh for the density of states): 7 s on 16 vCPUs (AMD EPYC)."]}}